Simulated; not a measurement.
{"formula": "Sc6PS2", "space_group": "C2/m", "property": "Bader charges", "method": {"name": "r²SCAN, with Bader's analysis of the density", "program": "our DFT code", "known_error": "In our tests on over 100 crystals, our DFT code's and VASP's mean charges of an element differed by 0.01 e in the median, and by about 0.3 e at most, in perchlorates, where our DFT code's match a calculation with all the electrons."}, "notes": ["Sites are numbered by element in the order of the structure's list, and are given only where an element's atoms differ by 0.05 e or more.", "A Bader charge is not an oxidation state: in a salt it's usually smaller, and in an alloy it also counts how the atoms share the space.", "Our own script averages the atoms' charges, and gives any maximum of the density on a bond between two like atoms of a non-metal or metalloid to those atoms.", "The remaining notes are on the crystal's structure and ground state.", "r²SCAN can give a metal moments that are too large, or that the real one lacks, and can choose the wrong order."], "caution": "Some of these results are doubtful; see the notes after them.", "values": {"mean_charges_e": null}, "structure": {"cell": {"a": 13.088, "b": 3.565, "c": 8.45, "beta": 104.98}, "sites": [["Sc", "4i", 0.0223, 0, 0.3109], ["Sc", "4i", 0.3115, 0, 0.3559], ["Sc", "4i", 0.3567, 0, 0.9768], ["P", "2a", 0, 0, 0], ["S", "4i", 0.3324, 0, 0.6646]], "relaxed_in": "r²SCAN", "starting_structure": "a calculated one from the Alexandria database"}, "ground_state": {"method": "r²SCAN", "program": "our DFT code", "energy_above_hull_meV_per_atom": 73, "magnetic_order": "antiferromagnetic"}, "notes_on_the_results": {"notes": ["A run for this analysis departs from the ground state's: a moment differs by 0.32 μB. So one of the two isn't converged, or they are in different states. For that reason its figures, which follow, don't count as the crystal's values.", "Bader charges, in e, as each element's mean: Sc +0.91, P −2.07 and S −1.71.", "Where an element's atoms differ, their charges by site are: Sc1 +0.93, Sc2 +0.79 and Sc3 +1.02.", "The atoms' regions have mean volumes, in Å³, of: Sc 18.9, P 27.6 and S 24.8."]}, "run_times": {"this_property": ["Our DFT code, r²SCAN single point with Bader charges (9 atoms, 480 k-points, spin-polarised): 7.3 min on 16 vCPUs (AMD EPYC)."]}}